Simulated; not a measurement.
{"film": "amorphous In–Ga–Zn oxide (In:Ga:Zn = 1:4:1)", "defect": "an oxygen vacancy", "method": "Plane-wave PAW DFT in VASP 6.6.1, with the potentials In_d, Ga_d_GW, Zn, O and H, at 450 eV, in a periodic amorphous cell of about 72 metal atoms, made self-consistent at the one k-point (¼, ¼, ¼). Each run begins with a rough one in PBEsol, which in a charged cell gives a BRMIX warning, as it starts from neutral atoms. Every run is a single point at a structure that r²SCAN relaxed in our DFT code, in a cell that a learned potential had quenched. A defect's structure is a minimum from a search about one site. It needn't be the lowest there, nor its charge the stable one. The cell has one defect for about 100 O, and a uniform background cancels any charge. Its O are matched to the perfect film's by the least movement, which also names any vacant site, and a distance from the defect is from the nearest of that site and its H. The O K edge is the absorption of X-rays by one O's 1s electron, in the dipole approximation, as the mean of three polarisations. The cell is made self-consistent, without spin, with a whole 1s electron or half of one taken from that O and from the cell, in the meta-GGA r²SCAN or LAK. With that density held, the empty levels are found at four special k-points. A line's energy is its level, plus the cost in total energy of the whole hole in the same functional, plus one constant for each method, which puts crystalline ZnO's highest peak at 537.6 eV, the median of seven published spectra, which span 1.1 eV. Lines are Gaussians, 1 eV wide at half height, and there are no vibrations or excitations of a second electron. Everything is for 528 to 548 eV. The edge is where the cross-section first reaches 0.25 Mb, the mean energy is weighted by it, and a peak is a maximum that stands out by 3% of the highest. An initial-state shift is the depth of r²SCAN's 1s level with no hole, less the mean in the perfect cell. For that, the levels of the half of the atoms that lie furthest from the defect are aligned with the perfect cell's. The O is the hydroxyl's, or at a vacancy the one within 4 Å whose level the vacancy changes most, up or down. It's compared with the O at the same site of the perfect film. A film's spectrum would be the mean over all its O. The initial-state shifts aren't corrected for the charged defect's periodic images or background. In, Ga and Zn count as bonded to O within 2.65, 2.35 and 2.5 Å, and to H within 2.45, 2.2 and 2.25, and H to O within 1.3.", "film's_making": "The film is modelled by 8 cubic, periodic and stoichiometric cells of 174 atoms, with no surface and no hydrogen of their own. A learned potential cooled each from a melt, at 10 K/ps from 1,900 to 700 K, at no pressure. r²SCAN relaxed the cells to zero pressure, though a cube keeps a shear stress of about 1 GPa, and aged them: it put a vacancy (neutral, and +2) or a proton at each O, or a hydride beside each metal atom, relaxed, undid that and relaxed again, and kept any form that was over 0.04 eV lower with no O–O or metal–metal bond. A wider search can still find lower ones. A sputtered or ALD film isn't made so, and its structure may differ.", "known_errors": "At three sites in r²SCAN with a whole hole, a 3×3×3 mesh in place of the four k-points changed the cross-section by 1% on average, and moved the edge and peaks by at most 0.1 eV, though a faint peak can come or go. No larger cell was tried, and no second code has repeated a spectrum.", "lab_check": "Six measured peaks of crystalline β-Ga₂O₃, In₂O₃ and Mg(OH)₂ were compared with our nearest ones. On the scale that we had fixed beforehand, from the highest peaks of ZnO and MgO, r²SCAN's with a whole hole were 1.0 eV off on average, or 30% of the peaks' spacing, which misses our bar of 15%. That matched different peaks of MgO, so after seeing the spectra we set the scale here on ZnO alone. On it the miss is 0.5 eV (15%) with a whole hole in either functional, which is no fresh test. Half a hole does as well on the oxides, but gives no separate first peak in the hydroxide. The heights weren't checked, and we found no measured spectrum of a film like these or of a defect.", "series": "O K edges: oxygen vacancies in amorphous In–Ga–Zn oxide (In:Ga:Zn = 1:4:1)", "cell": {"name": "cell 4, site 112", "atoms_with_no_defect": "In12 Ga48 Zn12 O102", "side_Å": 12.87, "film's_density_g/cm³": 5.53}, "charge": "+2", "metals_about_the_vacant_site_in_the_perfect_film": "Ga2Zn", "atoms_within_4_Å_of_the_defect_or_described_below,_by_their_numbers_in_this_cell,_xyz_in_Å": "the vacant site: 0.00 0.00 0.00; Ga 53: 0.61 2.03 0.37; O 134: -0.51 1.85 -1.10; Zn 69: -1.71 0.40 -1.72; O 100: 0.13 1.50 2.15; O 144: 1.95 -1.13 1.59; O 153: 2.38 1.38 0.45; O 113: -2.63 -0.88 -0.60; Ga 51: 0.64 -2.35 1.54; O 91: -0.81 -1.47 2.35; Ga 36: -1.12 0.29 2.81; O 106: -0.81 -2.21 -2.18; Ga 54: 3.17 -0.34 0.47; O 126: -0.15 -3.22 0.19; O 160: -2.79 0.60 2.11; Ga 27: -3.59 -0.59 0.91; Ga 50: 0.53 -3.40 -1.67; O 85: 0.58 3.83 0.65; O 130: 2.26 -3.03 -1.10", "about_this_form": ["The film doesn't go back once this defect is undone, so its changes include a lasting rearrangement."], "O": "atom 85", "is": "the most changed O within 4 Å", "neighbours_(and_how_many_O_each_metal_has)": "Ga at 1.82 Å (4 O), In at 2.17 Å (6 O), Ga at 2.24 Å (5 O)", "from_the_defect_Å": 3.92, "in_the_perfect_film": "Ga at 1.83 Å (4 O), Ga at 1.87 Å (4 O), In at 2.21 Å (6 O)", "moved_from_there_Å": 0.92, "initial-state_shift_in_r²SCAN_eV": -0.38, "of_which_the_change_from_the_perfect_film_eV": -0.99, "absorption_in_the_perfect_film": {"cross-section_in_Mb_at_every_0.5_eV_from_528_eV": {"r²SCAN, whole hole": "0.00 0.00 0.00 0.00 0.00 0.00 0.00 0.01 0.05 0.17 0.60 1.17 1.20 0.92 0.78 0.82 0.93 0.92 0.81 0.85 0.96 0.88 0.70 0.57 0.49 0.44 0.43 0.42 0.42 0.38 0.31 0.26 0.25 0.26 0.28 0.32 0.35 0.39 0.38 0.40 0.42", "r²SCAN, half a hole": "0.00 0.00 0.00 0.00 0.00 0.00 0.00 0.02 0.07 0.18 0.44 0.85 1.05 0.96 0.89 0.87 0.95 0.96 0.93 1.07 1.24 1.18 0.97 0.81 0.68 0.62 0.60 0.61 0.57 0.46 0.36 0.32 0.29 0.31 0.35 0.38 0.42 0.42 0.43 0.46 0.45", "LAK, whole hole": "0.00 0.00 0.00 0.00 0.00 0.00 0.00 0.02 0.06 0.21 0.66 1.17 1.13 0.87 0.77 0.82 0.90 0.88 0.81 0.84 0.90 0.80 0.66 0.54 0.48 0.44 0.42 0.40 0.39 0.38 0.32 0.26 0.25 0.26 0.28 0.31 0.34 0.38 0.37 0.39 0.41"}, "peaks_in_eV_(and_Mb)": {"r²SCAN, whole hole": "533.7 (1.27), 536.2 (0.95), 538.0 (0.96)", "r²SCAN, half a hole": "534.0 (1.05), 536.3 (0.98), 538.1 (1.25)", "LAK, whole hole": "533.7 (1.22), 536.1 (0.90), 537.9 (0.90)"}, "edge_eV": {"r²SCAN, whole hole": 532.63, "r²SCAN, half a hole": 532.68, "LAK, whole hole": 532.57}, "mean_energy_eV": {"r²SCAN, whole hole": 538.55, "r²SCAN, half a hole": 538.93, "LAK, whole hole": 538.51}}, "absorption_with_the_defect": {"cross-section_in_Mb_at_every_0.5_eV_from_528_eV": {"r²SCAN, whole hole": "0.00 0.00 0.00 0.00 0.01 0.04 0.12 0.26 0.53 0.71 0.63 0.58 0.68 0.81 0.78 0.65 0.62 0.68 0.79 0.90 1.02 1.03 0.89 0.78 0.70 0.58 0.43 0.33 0.31 0.32 0.34 0.36 0.34 0.32 0.30 0.28 0.27 0.29 0.29 0.30 0.32", "r²SCAN, half a hole": "0.00 0.00 0.00 0.00 0.02 0.06 0.14 0.31 0.54 0.66 0.60 0.59 0.66 0.77 0.79 0.70 0.65 0.71 0.83 0.99 1.17 1.24 1.19 1.13 1.01 0.79 0.57 0.46 0.43 0.45 0.47 0.45 0.41 0.38 0.34 0.32 0.32 0.32 0.33 0.35 0.38", "LAK, whole hole": "0.00 0.00 0.00 0.00 0.01 0.06 0.14 0.29 0.52 0.62 0.55 0.58 0.74 0.84 0.72 0.59 0.59 0.65 0.76 0.87 0.97 0.99 0.86 0.75 0.67 0.56 0.43 0.34 0.32 0.32 0.35 0.36 0.34 0.31 0.29 0.27 0.27 0.28 0.29 0.29 0.31"}, "peaks_in_eV_(and_Mb)": {"r²SCAN, whole hole": "532.5 (0.71), 534.7 (0.82), 538.3 (1.05), 543.5 (0.36)", "r²SCAN, half a hole": "532.5 (0.66), 534.8 (0.80), 538.4 (1.24), 543.0 (0.47)", "LAK, whole hole": "532.4 (0.62), 534.5 (0.84), 538.3 (1.01), 543.4 (0.36)"}, "edge_eV": {"r²SCAN, whole hole": 531.48, "r²SCAN, half a hole": 531.36, "LAK, whole hole": 531.41}, "mean_energy_eV": {"r²SCAN, whole hole": 538.31, "r²SCAN, half a hole": 538.63, "LAK, whole hole": 538.32}}, "change_from_the_perfect_film_eV": {"edge": {"r²SCAN, whole hole": -1.15, "r²SCAN, half a hole": -1.32, "LAK, whole hole": -1.17}, "mean energy": {"r²SCAN, whole hole": -0.24, "r²SCAN, half a hole": -0.3, "LAK, whole hole": -0.2}}, "run_times": ["r²SCAN ground state, with core levels and field gradients, in VASP, 2 runs (173 to 174 atoms): 343 to 909 s each on 16 vCPUs (AMD EPYC, Intel Xeon).", "r²SCAN single point with a core hole, and its absorption at that density, in VASP, 2 runs (173 to 174 atoms): 1,924 to 2,085 s each on 16 vCPUs (Intel Xeon).", "r²SCAN single point with half a core hole, and its absorption at that density, in VASP, 2 runs (173 to 174 atoms): 1,792 to 2,759 s each on 16 vCPUs (AMD EPYC, Intel Xeon).", "LAK single point with a core hole, and its absorption at that density, in VASP, 2 runs (173 to 174 atoms): 2,040 to 2,621 s each on 16 vCPUs (AMD EPYC).", "LAK ground state, with core levels and field gradients, in VASP, 2 runs (173 to 174 atoms): 700 to 936 s each on 16 vCPUs (AMD EPYC, Intel Xeon)."]}